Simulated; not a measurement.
{"formula": "CrPd9Zn2", "space_group": "P4/mmm", "property": "relaxed structure and formation energy", "method": {"name": "r²SCAN", "program": "dft", "known_error": "On magnetic metals in our tests, it missed measured formation enthalpies by 0.08 eV per atom and volumes by 2% on average. Its competing phases and elements may have used any of our builds. Put on one zero, their energies agreed within 0.13 meV per atom in nine of ten, but about one magnetic run in fifty ended in another state."}, "notes": ["A learned potential took the relaxation's first steps, and DFT finished it. No distortion of lower symmetry was looked for, except any that an order of spins or orbitals brings, so the crystal may be unstable against one.", "The hull is built from a list of measured and predicted phases of these elements, in the same method. Most of those were relaxed by a learned potential and then loosely by DFT, which in a few left the potential's cell as it was.", "In our tests the cohesive energies of 22 transition metals missed by 0.4 eV per atom on average, and a compound carries its elements' errors in proportion.", "The states at the Fermi level are averaged over about 0.1 eV.", "A label such as Pd1 counts that element's sites, in the structure's order.", "Our list of phases has no other structure of this formula, so none was compared.", "r²SCAN puts the magnetic metals Cr, Fe and Co too low in energy beside many of their compounds, so one that has been made can seem unstable, most of all where that element is among its competing phases. In our tests, the formation energies of CoSb, Co₂P, Zr₂Co, HfCo₂, FeGe, FeSi and Cr₃Si lay about 0.1 to 0.2 eV per atom above measured ones, but those of Pt's alloys with Cr or Fe (CrPt₃, FePt, FePt₃ and Fe₃Pt) lay about as far below.", "r²SCAN can give a metal moments that are too large, or that the real one lacks, and can choose the wrong order."], "values": {"formation_energy_eV_per_atom": -0.27, "energy_above_hull_meV_per_atom": 25, "cohesive_energy_eV_per_atom": 3.88, "band_gap_eV": 0.0, "states_at_fermi_level_per_eV_per_atom": 1.04, "unenhanced_sommerfeld_coefficient_mJ_per_K2_per_mol_of_atoms": 2.45, "density_g_per_cm3": 10.82, "volume_Å3_per_atom": 14.59, "magnetic_order": "antiferromagnetic", "kind_of_order_is_decided_in_this_method": true, "net_moment_μB_per_formula_unit": 0.0, "dimensions_of_bonding": 3, "is_polar": false, "nearest_neighbours_Å": {"Pd–Zn": 2.72, "Pd–Pd": 2.73, "Cr–Pd": 2.74}, "neighbours": {"Cr": "12 Pd (4 at 2.74 and 8 at 2.75 Å) [cuboctahedron]", "Pd1": "4 Cr at 2.74 Å and 8 Pd at 2.75 Å [cuboctahedron]", "Pd2": "4 Zn at 2.72 Å and 8 Pd (4 at 2.74 and 4 at 2.75 Å) [cuboctahedron]", "Pd3": "8 Pd (4 at 2.73 and 4 at 2.75 Å) and 4 Zn at 2.74 Å [cuboctahedron]", "Pd4": "8 Pd (2 at 2.73, 4 at 2.74 and 2 at 2.75 Å), 2 Cr at 2.75 Å and 2 Zn at 2.76 Å [cuboctahedron]", "Zn": "12 Pd (4 at 2.72, 4 at 2.74 and 4 at 2.76 Å) [cuboctahedron]"}, "shortest_distances_of_other_pairs_Å": {"Zn–Zn": 3.82, "Cr–Cr": 3.87, "Cr–Zn": 3.92}, "lowest_mixture_of_other_formulas": [{"formula": "Pd2Zn", "space_group": "Pnma", "share_of_atoms": 0.5, "formation_energy_eV_per_atom": -0.48, "structure_is_from": "the Materials Project"}, {"formula": "CrPd8", "space_group": "I4/mmm", "share_of_atoms": 0.3, "formation_energy_eV_per_atom": -0.078, "structure_is_from": "OQMD"}, {"formula": "CrPd3", "space_group": "Pm-3m", "share_of_atoms": 0.2, "formation_energy_eV_per_atom": -0.161, "structure_is_from": "the Materials Project"}], "energy_above_that_mixture_meV_per_atom": 25}, "structure": {"cell": {"a": 3.874, "c": 11.666}, "sites": [["Cr", "1a", 0, 0, 0], ["Pd", "1c", 0.5, 0.5, 0], ["Pd", "2e", 0, 0.5, 0.5], ["Pd", "2h", 0.5, 0.5, 0.3328], ["Pd", "4i", 0, 0.5, 0.1674], ["Zn", "2g", 0, 0, 0.3361]], "relaxed_in": "r²SCAN", "before_relaxation": {"source": "a calculated one from the Alexandria database", "space_group": "P4/mmm", "cell": {"a": 3.898, "c": 11.811}, "sites": [["Cr", "1a", 0, 0, 0], ["Pd", "1c", 0.5, 0.5, 0], ["Pd", "2e", 0, 0.5, 0.5], ["Pd", "2h", 0.5, 0.5, 0.3315], ["Pd", "4i", 0, 0.5, 0.1645], ["Zn", "2g", 0, 0, 0.3357]]}}, "notes_on_the_results": {"notes": ["The formation energy is relative to antiferromagnetic bcc Cr, fcc Pd (ferromagnetic in r²SCAN, unlike the real metal; the moments lower that metal by about 10 meV per Pd atom) and hcp Zn."]}, "run_times": {"relaxation_and_ground_state": ["The learned potential PET-OMat, first guess at the structure, which DFT may not use (12 atoms): 9 s on 4 vCPUs (Intel Xeon).", "r²SCAN single point, 5 runs (12 atoms, spin-polarised): from 13 s (50 k-points) to 35 s (256 k-points, light settings) on 4 vCPUs (AMD EPYC), summing to 2.1 min.", "r²SCAN single point, 7 runs (spin-polarised): from 7 s (24 atoms, 100 k-points, light settings) to 26 s (24 atoms, 243 k-points) on 16 vCPUs (AMD EPYC), summing to 2.0 min.", "r²SCAN relaxation, 2 runs (spin-polarised): 16 s (12 atoms, 200 k-points, 5 steps) and 36 s (24 atoms, 243 k-points, 4 steps) on 16 vCPUs (AMD EPYC).", "r²SCAN single point with band energies (24 atoms, 243 k-points, bands at 65 k-points, spin-polarised): 48 s on 16 vCPUs (AMD EPYC).", "Together these used 68 vCPU-minutes."]}}